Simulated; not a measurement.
{"material": "amorphous Al₇₃Ti₂₂La₅ oxide", "family": "optical oxide films and glasses", "design": {"base": "Al", "second": "Ti", "second_percent": 22, "third": "La", "third_percent": 5, "fourth": null, "fourth_percent": 0}, "nominal_atomic_percent": {"Al": 27.97, "La": 1.92, "O": 61.69, "Ti": 8.43}, "method": "One cell of this glass, which learned potentials quenched from the melt and DFT then relaxed. One cell's values scatter about the glass's. Springs kept the hot anions from pairing. So fast a quench leaves more disorder than a real glass has, and the composition may really crystallise or unmix. VASP then calculated the cells in r²SCAN+rVV10 at one k-point, without spin. A cell counts as relaxed if no force is over 0.15 eV/Å. A learned potential proposes how the ions follow a strain or a field, and directions in which it slides are pinned. That can leave one cell's modulus a fifth too high. The moduli are Voigt's averages, an upper bound. Neighbours are counted within 1.32 times the cation's usual distance to its three nearest anions, and their means are over the cations. The mean bond length averages each kind of bond's median. The formation energy is from the elements' crystals and molecules, whose runs had their own cutoff and k-meshes, with no correction. The electrons' responses are plain r²SCAN's. The spectrum is of independent electrons on a finer mesh, with the empty bands raised by HSE06's shift. Tauc's line is fitted where α is 30,000 to 200,000 per cm, and no gap is given where it ends well below the cells' lowest transitions. The index is at 633 nm, from ε∞ in a finite field, with that spectrum's dispersion.", "check_against_measurements": {"summary": "Against measurements on dense films and bulk glasses of oxides and oxynitrides, this method's mean error, and its root-mean-square error in a change, were: density 1% low and 5% (45 cases); Young's modulus 18% low and 21% (29 cases); index 1% high and 3% (34 cases); dielectric constant κ 3% low and 37% (76 cases); Tauc gap 13% low and 23% (31 cases, and 1 with no value). Over amorphous materials of all sorts, they were 1% high and 2% for 50 bond lengths, and 1% high and 13% for 53 coordination numbers. No formation energy or thermal conductivity was compared.", "properties": {"density": {"bar": "met", "least_change_taken_as_resolved": "12%"}, "Young's modulus": {"bar": "missed, with an error in a change of 21% (23% among films), against a bar of 11% and 64% for predicting no change", "least_change_taken_as_resolved": "26%"}, "refractive index": {"bar": "missed, with an error in a change of 4.1% among films, against a bar of 3.5% and 19% for predicting no change", "least_change_taken_as_resolved": "7%"}, "dielectric constant κ": {"bar": "missed, with an error in a change of 37% (45% among films), against a bar of 15% and 90% for predicting no change", "least_change_taken_as_resolved": "57%"}, "Tauc gap": {"bar": "missed, with an error in a change of 23%, against a bar of 9% and 39% for predicting no change", "least_change_taken_as_resolved": "26%"}, "mean bond length": {"bar": "missed, with an error in a change of 2.7% among films, against a bar of 2% and 22% for predicting no change", "least_change_taken_as_resolved": "4%"}, "mean coordination number": {"bar": "missed, with an error in a change of 13% (15% among films), against a bar of 10% and 69% for predicting no change", "least_change_taken_as_resolved": "17%"}}}, "atoms_in_the_cell": {"Al": 28, "La": 2, "O": 63, "Ti": 9}, "density_g_per_cm3": 3.47, "youngs_modulus_gpa": 119.261, "mean_coordination": 4.821, "mean_bond_length_angstrom": 1.887, "formation_energy_ev_per_atom": -3.267, "static_dielectric_constant": 13.226, "refractive_index": 1.845, "tauc_gap_ev": 4.734, "bulk_modulus_gpa": 94.644, "shear_modulus_gpa": 46.226, "electronic_dielectric_constant": 3.308, "hse06_gap_between_levels_at_gamma_ev": 4.544, "failures": [], "structure_from_the_learned_potential": {"cubic_cell_side_angstrom": 10.567, "positions_angstrom": {"Al": [[2.888, 10.103, 8.817], [8.634, 9.728, 3.777], [3.478, 8.519, 0.73], [10.037, 0.264, 1.364], [9.077, 7.588, 5.204], [4.547, 4.25, 10.396], [0.22, 4.119, 2.603], [3.137, 2.177, 4.091], [2.828, 10.201, 3.608], [4.392, 0.5, 1.313], [9.752, 2.079, 10.051], [7.493, 4.821, 6.256], [7.934, 4.458, 8.895], [5.793, 3.213, 5.126], [2.351, 4.275, 8.116], [6.853, 7.508, 3.156], [8.16, 2.627, 3.495], [1.621, 8.635, 6.239], [6.643, 8.694, 5.922], [7.09, 1.797, 0.143], [0.271, 1.343, 4.07], [4.795, 6.366, 5.087], [5.377, 3.002, 1.938], [7.88, 4.878, 1.367], [4.317, 6.337, 2.038], [1.859, 7.368, 8.794], [4.738, 0.49, 6.192], [6.172, 0.098, 3.4]], "La": [[0.915, 7.825, 2.614], [8.048, 1.231, 6.915]], "O": [[6.051, 1.188, 1.695], [3.097, 6.088, 4.697], [6.768, 5.565, 7.824], [9.961, 1.202, 8.473], [0.462, 1.571, 0.782], [7.262, 7.315, 4.88], [10.502, 1.23, 5.787], [8.473, 9.354, 5.526], [8.061, 3.532, 7.369], [8.645, 1.024, 0.676], [8.911, 5.959, 6.151], [2.539, 8.608, 9.77], [1.669, 5.676, 9.222], [2.218, 1.002, 9.496], [0.465, 3.34, 9.647], [5.599, 7.943, 9.043], [2.014, 9.004, 4.573], [10.342, 9.261, 0.711], [7.576, 3.43, 4.928], [5.769, 10.041, 5.137], [5.71, 2.99, 0.092], [9.353, 8.043, 3.514], [9.947, 2.763, 3.425], [1.857, 1.164, 3.361], [1.478, 4.12, 1.334], [4.358, 10.37, 7.809], [7.262, 5.285, 10.348], [8.247, 3.005, 9.916], [5.174, 6.908, 3.469], [1.959, 2.677, 7.354], [7.114, 9.249, 2.892], [4.863, 5.824, 9.753], [2.798, 6.956, 1.485], [5.245, 7.497, 6.38], [10.06, 0.025, 3.121], [0.094, 7.765, 8.584], [4.808, 2.78, 3.709], [3.525, 2.042, 1.341], [7.903, 8.086, 10.161], [9.487, 5.426, 8.866], [2.068, 3.49, 4.444], [9.574, 4.486, 1.373], [3.113, 3.586, 9.652], [3.369, 0.829, 5.202], [7.34, 6.452, 1.89], [1.048, 5.027, 6.811], [6.906, 9.584, 7.445], [2.57, 7.593, 7.259], [0.139, 7.629, 5.998], [4.601, 4.654, 1.615], [4.416, 10.019, 10.485], [3.817, 5.08, 7.447], [4.466, 10.519, 2.999], [1.695, 10.089, 7.374], [0.467, 5.502, 3.684], [7.712, 0.957, 3.895], [2.568, 9.533, 1.907], [10.513, 6.701, 0.586], [7.191, 3.482, 2.263], [5.698, 1.954, 6.319], [6.751, 0.722, 9.341], [5.743, 4.92, 5.505], [5.127, 7.685, 1.081]], "Ti": [[6.418, 6.991, 10.488], [0.911, 1.269, 7.394], [5.066, 6.296, 7.912], [9.7, 7.976, 10.194], [1.675, 5.119, 5.017], [5.85, 9.812, 8.879], [0.477, 4.93, 10.548], [10.287, 6.173, 7.402], [2.094, 2.336, 0.137]]}}, "structure_relaxed_by_dft": {"cubic_cell_side_angstrom": 10.576, "positions_angstrom": {"Al": [[2.884, 10.107, 8.809], [8.639, 9.744, 3.787], [3.477, 8.526, 0.729], [10.047, 0.27, 1.363], [9.083, 7.601, 5.213], [4.557, 4.249, 10.401], [0.213, 4.125, 2.614], [3.142, 2.186, 4.105], [2.833, 10.217, 3.611], [4.403, 0.502, 1.306], [9.771, 2.086, 10.062], [7.492, 4.823, 6.257], [7.946, 4.454, 8.898], [5.797, 3.214, 5.127], [2.348, 4.281, 8.129], [6.851, 7.514, 3.162], [8.171, 2.63, 3.503], [1.615, 8.643, 6.241], [6.638, 8.699, 5.927], [7.102, 1.798, 0.138], [0.275, 1.339, 4.073], [4.785, 6.368, 5.096], [5.39, 3.004, 1.937], [7.887, 4.881, 1.368], [4.319, 6.338, 2.038], [1.867, 7.367, 8.8], [4.741, 0.482, 6.195], [6.174, 0.098, 3.397]], "La": [[0.919, 7.838, 2.617], [8.059, 1.208, 6.949]], "O": [[6.063, 1.189, 1.689], [3.081, 6.118, 4.714], [6.783, 5.572, 7.832], [9.979, 1.206, 8.487], [0.468, 1.572, 0.779], [7.268, 7.323, 4.883], [10.519, 1.223, 5.792], [8.469, 9.365, 5.538], [8.055, 3.528, 7.37], [8.656, 1.023, 0.669], [8.914, 5.967, 6.156], [2.549, 8.613, 9.768], [1.681, 5.68, 9.248], [2.226, 0.997, 9.493], [0.481, 3.344, 9.665], [5.612, 7.942, 9.048], [2.001, 9.026, 4.575], [10.363, 9.279, 0.702], [7.574, 3.461, 4.912], [5.763, 10.04, 5.133], [5.724, 2.994, 0.09], [9.371, 8.064, 3.526], [9.961, 2.764, 3.433], [1.861, 1.179, 3.36], [1.474, 4.126, 1.351], [4.359, 10.372, 7.812], [7.289, 5.298, 10.352], [8.264, 3.01, 9.926], [5.175, 6.905, 3.474], [1.953, 2.686, 7.366], [7.119, 9.254, 2.899], [4.884, 5.823, 9.756], [2.801, 6.958, 1.475], [5.251, 7.5, 6.385], [10.061, 0.034, 3.12], [0.095, 7.758, 8.602], [4.812, 2.783, 3.706], [3.535, 2.044, 1.322], [7.914, 8.086, 10.166], [9.508, 5.408, 8.875], [2.097, 3.51, 4.483], [9.585, 4.503, 1.382], [3.114, 3.596, 9.663], [3.371, 0.827, 5.204], [7.34, 6.447, 1.905], [1.042, 5.039, 6.836], [6.887, 9.592, 7.452], [2.564, 7.599, 7.259], [0.13, 7.638, 6.012], [4.616, 4.658, 1.61], [4.43, 10.017, 10.498], [3.811, 5.092, 7.461], [4.469, 10.535, 2.993], [1.689, 10.093, 7.375], [0.464, 5.505, 3.695], [7.714, 0.961, 3.9], [2.568, 9.539, 1.909], [10.523, 6.712, 0.583], [7.207, 3.48, 2.258], [5.709, 1.943, 6.309], [6.755, 0.73, 9.337], [5.731, 4.922, 5.523], [5.128, 7.688, 1.076]], "Ti": [[6.428, 6.993, 10.493], [0.914, 1.268, 7.399], [5.076, 6.296, 7.916], [9.714, 7.996, 10.207], [1.667, 5.135, 5.034], [5.845, 9.823, 8.898], [0.481, 4.941, 10.568], [10.281, 6.178, 7.412], [2.102, 2.329, 0.126]]}}, "run_times": ["melt and quench on the learned potential PET-MAD-S 1.6 (with VASP's single points, to correct its pressure), 6 runs (99 to 102 atoms): 8,140 to 8,515 s each on 4 vCPUs (AMD EPYC).", "r²SCAN+rVV10 relaxation in VASP, 6 runs (99 to 102 atoms): 578 to 3,142 s each on 16 vCPUs (AMD EPYC).", "r²SCAN response to a field in VASP, 4 runs (99 to 102 atoms): 1,748 to 2,635 s each on 16 vCPUs (AMD EPYC).", "r²SCAN+rVV10 force constants in VASP, 4 runs (99 to 102 atoms): 700 to 1,117 s each on 16 vCPUs (AMD EPYC).", "r²SCAN+rVV10 elastic constants in VASP, 6 runs (99 to 102 atoms): 1,018 to 1,874 s each on 16 vCPUs (AMD EPYC).", "HSE06 levels in VASP, 4 runs (99 to 102 atoms): 130 to 306 s each on 16 vCPUs (AMD EPYC, Intel Xeon).", "r²SCAN optical spectrum in VASP, 4 runs (99 to 102 atoms): 701 to 846 s each on 16 vCPUs (AMD EPYC)."]}